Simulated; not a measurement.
{"material": "HfRh₃ on c-BN(001)", "family": "contacts to nitride semiconductors", "design": {"semiconductor": "c-BN", "face": "(001)", "contact": "HfRh3"}, "name": "HfRh₃ on c-BN(001)", "semiconductor": "c-BN", "semiconductor_face": "(001)", "contact": "HfRh3", "contact_structure": "relaxed from COD 1537856", "contact_space_group": "Pm-3m", "spin": "none, so any magnetic order is left out", "terminating_element": null, "segregated_element": null, "method": "Periodic cells of alternating semiconductor and contact, each with two interfaces and its own orientation of the contact, which takes the strain. The learned potential PET-MAD chose each cell's endings and arrangement. Our DFT code then relaxed all but the semiconductor's middle in r²SCAN (PAW, 480 eV). A barrier joins r²SCAN's Fermi level to the bulk's HSE06 band edges through the electrostatic potential in that middle, with spin–orbit coupling in the valence edge. It and the interface energy are means of the cell's two interfaces. The interface energy is against the bulk semiconductor and the strained contact, whose strain energy is the learned potential's, at the chemical potentials given, which are in the middle of any range that is left free, and against the pure element for any added atoms. That with no reservoir has each cell at the potentials that favour it least, of those that the two crystals allow. A relaxation has settled once its forces are under 0.12 eV/Å and the next step promises under 0.03 eV, or once they are under 0.35 eV/Å and two steps have gained under 0.03 eV.", "check_against_measurements": {"summary": "This method failed its comparison with measurements on such contacts. Against published electron barriers of 13 contacts on GaN and AlN, it was 1.16 eV off (root mean square), though studies of n-type and p-type layers differ by more than that among themselves. Within one study, the difference between two contacts was 1.00 eV off, which is worse than the 0.42 eV of predicting none. AlGaN₂, BN, most compounds and interface energies are unchecked. That comparison came before the search was made to favour stoichiometric faces, and a rerun of most of its cases was still worse than predicting none. The calculated gaps of GaN and AlN are 3.15 and 5.61 eV, against a measured 3.43 (Liu et al., MRS Proceedings) and 6.02 (Physical Review B 82, 075208, 2010). So these values are this method's, and aren't known to be a real contact's.", "properties": {}}, "notes": ["with one cell, the barrier is that of the arrangement found, and another search could give a different one", "every interface is clean and at 0 K; the search lets the outer 3 to 4 Å of each crystal mix, which for a reactive metal can take up most or all of the contact, as that may be only 11 Å thick", "the search is short and can miss the lowest arrangement, and the barriers have no image lowering or band bending", "the k-mesh is shifted to leave out the zone's centre, so states at a band's very edge aren't sampled; a negative barrier means that the Fermi level lies in the band, and its size is rough", "VASP supplied the band edges' small steps from the k-mesh to the true extrema, and the spin–orbit shift", "in choosing the cells, any more or less N than a stoichiometric face has was priced at whichever end of the semiconductor's range of chemical potentials favours it least"], "electron_barrier_eV": 3.27, "hole_barrier_eV": 2.51, "hse06_band_gap_eV": 5.78, "interface_energy_J_per_m2": 3.82, "interface_energy_with_no_reservoir_J_per_m2": 4.33, "values_are": "means over the cells", "cells_without_a_result": 0, "barrier_standard_error_eV": 0.59, "barrier_standard_error_is": "from the difference between a cell's two interfaces", "chemical_potentials_against_the_elements_eV": {"B": -1.32, "N": -1.32, "Hf": -1.56, "Rh": -0.52}, "cells": [{"contact_face": "(100)", "contact_strains_percent": [3.2, 3.2], "area_angstrom2": 32.6, "formula": "B48Hf8N48Rh20", "electron_barrier_eV": 3.27, "hole_barrier_eV": 2.51, "interface_energy_J_per_m2": 3.82, "rough_electron_barriers_at_the_semiconductors_upper_and_lower_faces_from_the_field_in_its_middle_eV": [2.68, 3.86], "k_mesh": [6, 6, 1], "largest_force_eV_per_angstrom": 0.22, "relaxation_settled": true, "thickest_mixed_layer_angstrom": 0.0, "contact_atoms": 28, "contact_atoms_over_3.6_angstrom_from_the_semiconductors": 15, "structure_from_the_learned_potential": {"lattice_angstrom": [[2.555, 5.11, 0.0], [-5.11, 2.555, 0.0], [0.138, -2.744, 31.394]], "species": ["Rh", "Rh", "Rh", "Rh", "Rh", "Hf", "Rh", "Hf", "B", "B", "B", "N", "N", "N", "N", "N", "B", "B", "B", "B", "B", "N", "N", "N", "N", "N", "B", "B", "B", "B", "B", "N", "N", "N", "N", "N", "B", "B", "B", "B", "B", "N", "N", "N", "N", "N", "B", "B", "B", "B", "B", "N", "N", "N", "N", "N", "B", "B", "B", "B", "B", "N", "N", "N", "N", "N", "B", "B", "B", "B", "B", "N", "N", "N", "N", "N", "B", "B", "B", "B", "B", "N", "N", "N", "N", "N", "B", "B", "B", "B", "B", "N", "N", "N", "N", "N", "B", "B", "B", "B", "B", "N", "N", "N", "Rh", "Rh", "Hf", "Hf", "Rh", "Rh", "Rh", "Rh", "Hf", "Hf", "Rh", "Rh", "Rh", "Rh", "Rh", "Rh", "Hf", "Hf", "Rh", "Rh"], "cartesian_positions_angstrom": [[0.506, 1.862, -10.472], [-1.998, 3.112, -10.454], [1.735, 4.309, -10.451], [-0.826, 5.579, -10.442], [-3.955, 2.515, -8.843], [-1.557, 1.07, -8.672], [-0.132, 3.587, -8.597], [-2.565, 5.106, -8.241], [-4.908, 2.52, -7.091], [-2.788, 2.588, -7.089], [0.022, 2.515, -6.996], [-2.524, 1.333, -6.351], [-2.573, 3.837, -6.324], [-2.563, 6.413, -6.325], [-0.029, 1.24, -6.303], [-0.004, 3.745, -6.285], [-1.267, 6.355, -5.464], [-1.289, 3.844, -5.448], [1.287, 3.848, -5.438], [-1.326, 1.28, -5.404], [-3.79, 3.841, -5.37], [-1.269, 5.108, -4.534], [-3.828, 2.545, -4.515], [1.263, 5.114, -4.515], [-3.826, 5.114, -4.507], [-1.28, 2.559, -4.508], [-0.003, 5.107, -3.607], [-2.55, 2.554, -3.602], [-2.546, 5.112, -3.608], [0.001, 0.002, -3.609], [-0.003, 2.555, -3.605], [0.0, 6.387, -2.71], [-2.555, 3.832, -2.71], [-2.555, 6.387, -2.71], [0.0, 1.278, -2.71], [0.0, 3.832, -2.71], [1.278, 3.832, -1.807], [-1.278, 1.278, -1.807], [-1.278, 3.832, -1.807], [-1.278, 6.387, -1.807], [-3.832, 3.832, -1.807], [1.278, 5.11, -0.903], [-1.278, 2.555, -0.903], [-1.278, 5.11, -0.903], [-3.832, 2.555, -0.903], [-3.832, 5.11, -0.903], [-2.555, 5.11, 0.0], [0.0, 0.0, 0.0], [0.0, 2.555, 0.0], [0.0, 5.11, 0.0], [-2.555, 2.555, 0.0], [-2.555, 6.387, 0.903], [0.0, 1.278, 0.903], [0.0, 3.832, 0.903], [0.0, 6.387, 0.903], [-2.555, 3.832, 0.903], [-1.278, 3.832, 1.807], [-1.278, 6.387, 1.807], [-3.832, 3.832, 1.807], [1.278, 3.832, 1.807], [-1.278, 1.278, 1.807], [-1.278, 5.11, 2.71], [-3.832, 2.555, 2.71], [-3.832, 5.11, 2.71], [1.278, 5.11, 2.71], [-1.278, 2.555, 2.71], [0.0, 2.558, 3.607], [-0.0, 5.116, 3.604], [-2.554, 2.556, 3.604], [-2.553, 5.113, 3.605], [0.003, -0.0, 3.606], [-0.001, 1.277, 4.506], [-2.558, 1.281, 4.507], [0.003, 3.839, 4.508], [-2.556, 3.836, 4.507], [-2.56, 6.387, 4.515], [-1.276, 3.831, 5.393], [-1.277, 1.276, 5.392], [-1.275, 6.39, 5.398], [1.273, 3.826, 5.405], [-3.833, 3.832, 5.401], [-1.282, 5.114, 6.305], [-1.268, 2.548, 6.304], [1.272, 5.104, 6.309], [1.265, 2.551, 6.326], [-3.827, 2.559, 6.309], [-0.01, 5.11, 7.174], [-2.556, 5.118, 7.193], [-2.54, 2.564, 7.176], [-5.101, 2.555, 7.183], [-0.018, 2.546, 7.217], [-2.535, 3.82, 8.088], [-2.556, 6.411, 8.103], [-0.004, 6.402, 8.115], [-0.024, 3.825, 8.126], [-0.019, 1.28, 8.157], [-1.311, 1.004, 8.901], [-1.295, 4.004, 8.921], [1.283, 3.805, 9.021], [-1.3, 6.474, 9.035], [-3.782, 3.834, 9.065], [-3.686, 5.108, 9.869], [-3.738, 2.574, 9.895], [1.105, 5.132, 9.96], [-1.398, 4.952, 10.675], [-0.011, 0.836, 11.398], [-2.466, 2.275, 11.564], [1.142, 3.611, 11.627], [-3.187, 4.131, 13.279], [-1.899, 6.671, 13.292], [-0.644, 2.888, 13.372], [0.598, 5.491, 13.401], [1.286, 3.519, 15.241], [-2.592, 2.27, 15.26], [0.006, 0.959, 15.209], [-1.3, 4.814, 15.209], [-1.931, 6.712, 17.13], [-0.644, 2.891, 17.112], [0.63, 5.435, 17.114], [-3.204, 4.173, 17.132], [1.264, 3.533, 19.034], [-2.571, 2.239, 18.98], [-0.013, 0.979, 19.0], [-1.287, 4.805, 19.062]]}, "structure_relaxed_in_r2scan": {"lattice_angstrom": [[2.555, 5.11, 0.0], [-5.11, 2.555, 0.0], [0.141, -2.821, 31.314]], "species": ["Rh", "Rh", "Rh", "Rh", "Rh", "Hf", "Rh", "Hf", "B", "B", "B", "N", "N", "N", "N", "N", "B", "B", "B", "B", "B", "N", "N", "N", "N", "N", "B", "B", "B", "B", "B", "N", "N", "N", "N", "N", "B", "B", "B", "B", "B", "N", "N", "N", "N", "N", "B", "B", "B", "B", "B", "N", "N", "N", "N", "N", "B", "B", "B", "B", "B", "N", "N", "N", "N", "N", "B", "B", "B", "B", "B", "N", "N", "N", "N", "N", "B", "B", "B", "B", "B", "N", "N", "N", "N", "N", "B", "B", "B", "B", "B", "N", "N", "N", "N", "N", "B", "B", "B", "B", "B", "N", "N", "N", "Rh", "Rh", "Hf", "Hf", "Rh", "Rh", "Rh", "Rh", "Hf", "Hf", "Rh", "Rh", "Rh", "Rh", "Rh", "Rh", "Hf", "Hf", "Rh", "Rh"], "cartesian_positions_angstrom": [[0.553, 1.883, -10.437], [-1.998, 3.172, -10.436], [1.752, 4.292, -10.417], [-0.848, 5.6, -10.422], [-3.953, 2.53, -8.818], [-1.531, 1.116, -8.742], [-0.132, 3.646, -8.56], [-2.56, 5.082, -8.243], [-4.919, 2.524, -7.075], [-2.732, 2.594, -7.073], [-0.006, 2.502, -7.008], [-2.508, 1.337, -6.351], [-2.57, 3.832, -6.314], [-2.559, 6.418, -6.328], [-0.026, 1.24, -6.287], [-0.003, 3.731, -6.298], [-1.256, 6.352, -5.47], [-1.289, 3.839, -5.444], [1.289, 3.84, -5.441], [-1.323, 1.275, -5.393], [-3.792, 3.84, -5.375], [-1.274, 5.105, -4.535], [-3.829, 2.55, -4.512], [1.261, 5.107, -4.514], [-3.83, 5.109, -4.508], [-1.283, 2.557, -4.498], [-0.006, 5.107, -3.619], [-2.557, 2.552, -3.607], [-2.551, 5.115, -3.617], [-0.0, -0.002, -3.618], [-0.006, 2.557, -3.61], [0.0, 6.387, -2.71], [-2.555, 3.832, -2.71], [-2.555, 6.387, -2.71], [0.0, 1.278, -2.71], [0.0, 3.832, -2.71], [1.278, 3.832, -1.807], [-1.278, 1.278, -1.807], [-1.278, 3.832, -1.807], [-1.278, 6.387, -1.807], [-3.832, 3.832, -1.807], [1.278, 5.11, -0.903], [-1.278, 2.555, -0.903], [-1.278, 5.11, -0.903], [-3.832, 2.555, -0.903], [-3.832, 5.11, -0.903], [-2.555, 5.11, 0.0], [0.0, 0.0, 0.0], [0.0, 2.555, 0.0], [0.0, 5.11, 0.0], [-2.555, 2.555, 0.0], [-2.555, 6.387, 0.903], [0.0, 1.278, 0.903], [0.0, 3.832, 0.903], [0.0, 6.387, 0.903], [-2.555, 3.832, 0.903], [-1.278, 3.832, 1.807], [-1.278, 6.387, 1.807], [-3.832, 3.832, 1.807], [1.278, 3.832, 1.807], [-1.278, 1.278, 1.807], [-1.278, 5.11, 2.71], [-3.832, 2.555, 2.71], [-3.832, 5.11, 2.71], [1.278, 5.11, 2.71], [-1.278, 2.555, 2.71], [0.0, 2.557, 3.609], [-0.0, 5.106, 3.608], [-2.556, 2.557, 3.608], [-2.555, 5.108, 3.61], [0.0, 0.005, 3.61], [0.004, 1.28, 4.514], [-2.554, 1.277, 4.506], [0.001, 3.831, 4.517], [-2.551, 3.833, 4.515], [-2.557, 6.388, 4.511], [-1.275, 3.831, 5.411], [-1.276, 1.279, 5.405], [-1.277, 6.389, 5.406], [1.277, 3.831, 5.415], [-3.828, 3.832, 5.417], [-1.279, 5.116, 6.314], [-1.277, 2.548, 6.31], [1.277, 5.112, 6.313], [1.27, 2.553, 6.325], [-3.828, 2.557, 6.317], [-0.004, 5.107, 7.194], [-2.558, 5.126, 7.212], [-2.544, 2.564, 7.206], [-5.102, 2.548, 7.213], [-0.019, 2.533, 7.227], [-2.532, 3.831, 8.092], [-2.558, 6.411, 8.122], [-0.003, 6.4, 8.129], [-0.016, 3.815, 8.117], [-0.019, 1.268, 8.159], [-1.319, 1.046, 8.941], [-1.283, 3.954, 8.937], [1.283, 3.79, 9.031], [-1.299, 6.471, 9.062], [-3.773, 3.845, 9.081], [-3.662, 5.109, 9.87], [-3.748, 2.587, 9.891], [1.05, 5.134, 9.964], [-1.309, 4.876, 10.673], [-0.019, 0.788, 11.39], [-2.496, 2.208, 11.568], [1.17, 3.558, 11.634], [-3.16, 4.107, 13.218], [-1.875, 6.603, 13.255], [-0.648, 2.852, 13.335], [0.615, 5.427, 13.386], [1.305, 3.457, 15.198], [-2.577, 2.219, 15.238], [0.012, 0.926, 15.16], [-1.278, 4.769, 15.206], [-1.943, 6.67, 17.084], [-0.61, 2.854, 17.071], [0.652, 5.364, 17.085], [-3.193, 4.134, 17.102], [1.294, 3.482, 19.052], [-2.565, 2.187, 18.925], [0.005, 0.937, 18.944], [-1.272, 4.754, 18.997]]}}], "notes_on_the_results": {"notes": ["the search could add or remove atoms at the chemical potentials given, as if from a reservoir, and the interface energy includes what that gained; had the two crystals been their only source, with pure elements left over, the same cells would give 4.33 J/m², or less if those elements reacted in turn"]}, "run_times": ["structure search with the learned potential PET-MAD (124 atoms): 1,461 s on 16 vCPUs (AMD EPYC).", "r²SCAN relaxation in our DFT code (124 atoms): 199 s on 16 vCPUs (Intel Xeon).", "r²SCAN single point in our DFT code (124 atoms): 489 s on 16 vCPUs (AMD EPYC)."]}